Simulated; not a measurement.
{"property": "hyperfine couplings of a paramagnetic defect, as ESR and ENDOR would see them", "host": "β-Ga₂O₃", "formula": "Ga2O3", "defect": "Be on a site of Ga next to Zr on a site of Ga", "symbol": "Be_Ga–Zr_Ga", "charge": 1, "spin_S": "1/2", "lies_on": "site 1 of Ga's 2 kinds (4 O at a mean 1.84 Å in the crystal) and site 2 of Ga's 2 kinds (6 O at a mean 2.00 Å in the crystal)", "method": "Every coupling is calculated by DFT, and not measured, in the plane-wave PAW program VASP 6.6.1 (a patched build), with the tensors as in Szász, Hornos, Marsman and Gali (Phys. Rev. B 88, 075202). Each is under its method's name: the screened hybrid HSE06; DD-PBE0, an unscreened hybrid with a share of 1/ε∞ = 0.265 of exact exchange (with ε∞ from r²SCAN in our DFT code); the meta-GGA r²SCAN; or the GGA PBEsol. With less exact exchange a trapped carrier tends to spread further. The cell has 170 sites, on r²SCAN's lattice from our DFT code, with the Γ point alone, a cutoff of 405 eV and the PAW files Be_sv, Ga_d_GW, O and Zr_sv_GW. The starting structure and the spin came from an earlier search over sites, shapes and spins, in r²SCAN and HSE06 in our DFT code. HSE06 relaxed it at that spin, aiming at forces under 0.05 eV/Å. Each method was then made self-consistent at that one structure and spin, from HSE06's orbitals. The contact term includes VASP's perturbative term for the core's polarisation at O, which VASP finds with a GGA's potential in every method. It leaves out the frozen core's polarisation at Ga and Zr. The calculation is scalar-relativistic, with no spin–orbit coupling, and so has no g shift and no orbital term. It has no vibrations either. Nuclear spins, moments and abundances are from EasySpin's table, after Stone (IAEA INDC(NDS)-0658 and 0650).", "lab_check": "For nuclei other than transition-metal guests' own, the method passed its check against 73 measured couplings of 45 centres: HSE06's median error in a coupling's size was 7%, with 65 within 30%. DD-PBE0's was 7%, r²SCAN's 10% and PBEsol's 19%. HSE06's median error in 16 measured quadrupole couplings' sizes was 8%, and 58 of 71 centres had the point group of their source's model. Signs weren't checked, and many of the measured values were read from abstracts or from others' tables. Another 8 measured centres have no finished calculation.", "known_error": "In tests in HSE06 on a few centres, the largest coupling of the atom with the most spin changed by up to 7% in a cell twice as large (5 centres, in SiC, AlN, Si₃N₄ and HfO₂), by up to 3% with a higher cutoff and finer grids (9 centres), and by under 1% when relaxed further (10). In the first two of those tests, weaker couplings changed by up to 11% and 6%. All of those were at the Γ point. For five more centres in smaller cells of InGaZnO₄, In₂O₃ and ZnO, three of them at a mean-value point, the higher cutoff and finer grids changed none by over 4%. In narrower gaps the spin reaches further, and the errors are larger: for Se⁺ in Si, in PBEsol, 512 sites on a mesh changed the nearest Si's coupling by about 20%, and a weaker one by over a factor of two. Each PAW file was tested on a few small radicals or free ions, against all-electron X2C in PySCF in the same functional, with the coupling's operator by our own code. Each isotope below has VASP's error in a for the worst test with s-like spin, and for the worst with pure p or d spin, whose a comes from polarisation alone, where there was such a test. Those errors are percentages of the all-electron HSE06 value, and a positive one lies on the side away from zero. With p or d spin, much of r²SCAN's and PBEsol's difference from HSE06 in a is this error in the core's treatment, so b and the atoms' spins compare the functionals more fairly. The field gradients weren't tested in that way. Quadrupole couplings of B, Zn, Ga, Ge and In may be somewhat off. Searching 61 defects again, with three times the random moves, found a lower state at 7 of their 183 stable charges (4%).", "definitions": "Couplings are for H = S·A·I, with the state's whole spin S, and include the sign of the isotope's magnetic moment. The isotropic part a is the contact term. The axial part b is half of the dipolar principal value of largest size, so an axial tensor has a + 2b along its axis and a − b across it. At g = 2, 28.0 MHz splits a line by 1 mT. Vzz is the electric field gradient's principal value of largest size, and η is |Vxx − Vyy|/|Vzz|. In the methods other than HSE06, b and Vzz are from the principal values whose axes lie nearest to HSE06's. An atom's spin is the net spin, in electrons, of all the space that is nearer to it than to any other atom, so a vacancy's is shared among its neighbours. The parts by angular momentum are those within its PAW sphere, which misses much of a diffuse orbital and can take in some of a neighbour's. Places are in Å from the defect's middle. They and the axes are in the Cartesian frame of the primitive cell below. A small v is a vacancy.", "notes": ["The quadrupole coupling of Be may be somewhat too large, through its PAW file.", "In r²SCAN the a of Be is a little rough. ", "A small a of Zr is rough, and wasn't used in finding the point group. The couplings were calculated with VASP's fine grid doubled. "], "structure_in_HSE06": {"in_words": "One Be lies on a 4-fold site of Ga, with 4 O at 1.60 to 1.87 Å. One Zr lies on a 6-fold site of Ga, with 6 O at 2.02 to 2.16 Å. Those two atoms are 3.30 Å apart.", "atoms_as_element_x_y_z_spin": ["Be 0.77 0.75 -1.25 -0.01", "Zr -0.77 -0.75 1.25 0.00", "O 1.62 2.10 -1.18 0.02", "O 1.60 -0.63 -1.16 0.02", "O -0.57 0.77 -0.24 0.00", "O 0.32 0.74 -3.07 0.91", "O -1.15 0.83 2.45 0.00", "O 1.23 -0.79 1.62 0.00", "O -1.14 -2.37 2.44 0.00", "O -2.77 -0.77 0.54 0.00", "O -0.65 -2.32 -0.22 0.00"]}, "spin_on_all_atoms_by_element": {"HSE06": {"Be": -0.01, "Ga": -0.01, "O": 1.02, "Zr": 0.0}, "DD-PBE0": {"Be": -0.01, "Ga": -0.01, "O": 1.02, "Zr": 0.0}, "r²SCAN": {"Be": -0.01, "Ga": -0.02, "O": 1.03, "Zr": 0.0}, "PBEsol": {"Be": -0.01, "Ga": -0.01, "O": 1.02, "Zr": 0.0}}, "isotopes": {"⁹Be": {"I": "3/2", "γ/2π_MHz/T": -5.983, "Q_barn": 0.0529, "natural_abundance_percent": 100.0, "tests_on_radicals": {"with s-like spin": {"all_electron_a_in_HSE06_MHz": -180, "VASP's_error_percent": {"HSE06": 0, "r²SCAN": -8, "PBEsol": 1}}, "VASP's_error_in_b_in_HSE06_percent": -4}}, "⁹¹Zr": {"I": "5/2", "γ/2π_MHz/T": -3.975, "Q_barn": -0.176, "natural_abundance_percent": 11.22, "tests_on_radicals": {"with pure d spin": {"all_electron_a_in_HSE06_MHz": 241, "VASP's_error_percent": {"HSE06": 16, "r²SCAN": 58}}, "with s-like spin": {"all_electron_a_in_HSE06_MHz": -255, "VASP's_error_percent": {"HSE06": -12, "r²SCAN": -9, "PBEsol": -10}}, "VASP's_error_in_b_in_HSE06_percent": 0}}, "¹⁷O": {"I": "5/2", "γ/2π_MHz/T": -5.774, "Q_barn": -0.0256, "natural_abundance_percent": 0.038, "tests_on_radicals": {"with s-like spin": {"all_electron_a_in_HSE06_MHz": -275, "VASP's_error_percent": {"HSE06": 3, "r²SCAN": 15, "PBEsol": 6}}, "with pure p spin": {"all_electron_a_in_HSE06_MHz": -58.8, "VASP's_error_percent": {"HSE06": 5, "r²SCAN": 69, "PBEsol": 19}}, "VASP's_error_in_b_in_HSE06_percent": 2}}, "⁶⁹Ga": {"I": "3/2", "γ/2π_MHz/T": 10.248, "Q_barn": 0.171, "natural_abundance_percent": 60.108, "tests_on_radicals": {"with s-like spin": {"all_electron_a_in_HSE06_MHz": 1783, "VASP's_error_percent": {"HSE06": -1, "r²SCAN": -3, "PBEsol": 0}}, "with pure p spin": {"all_electron_a_in_HSE06_MHz": -310, "VASP's_error_percent": {"HSE06": 22, "r²SCAN": 31, "PBEsol": 5}}, "VASP's_error_in_b_in_HSE06_percent": -2}}}, "about_the_shells": "No symmetry was imposed on the runs. The approximate point group has those of the crystal's operations that keep the nearby atoms within 0.07 Å (0.2 Å in a flexible network, if its bonds match), and the main spins and their couplings within 15%, in HSE06 or on a mesh if one was run. Spins and tensors are averaged over it, since the supercell and its k-point often have less symmetry than the defect. Where they split like nuclei by more than that, the group found is too low. A shell is the nuclei of one element that lie about as far from the defect's middle and whose principal values match within about 5% of the largest, by symmetry or by chance. Its values are their mean, and its place, neighbours and axis are those of one of them. Only the defect's own atoms, those with the most spin and the most strongly coupled are given, and none that lies nearly as close to the defect's image in the next cell. The values are for one frozen structure, whose spin can be gathered on fewer atoms than ESR finds. A real centre that hops or tunnels between like distortions shows their average, and one on another of the host's sites may differ.", "approximate_point_group": "C1", "shells": [{"nucleus": "⁹Be", "count": 1, "role": "the defect's own", "place_Å": "0.77 0.75 -1.25", "from_the_nearest_atom_with_the_most_spin_Å": 1.87, "neighbours": "4 O at 1.60 to 1.87 Å", "spin_on_each_atom": {"HSE06": -0.006, "DD-PBE0": -0.006, "r²SCAN": -0.009, "PBEsol": -0.007}, "spin_in_its_sphere_in_HSE06": {"s": -0.002, "p": -0.005}, "isotropic_a_MHz": {"HSE06": 2.75, "DD-PBE0": 2.71, "r²SCAN": 3.28, "PBEsol": 2.58}, "axial_b_MHz": {"HSE06": -1.19, "DD-PBE0": -1.2, "r²SCAN": -1.04, "PBEsol": -0.76}, "principal_values_in_HSE06_MHz": [3.98, 3.9, 0.37], "axis_of_b_in_HSE06": "0.18 0.01 0.98", "quadrupole_coupling_eQVzz/h_MHz": {"HSE06": 1.0, "DD-PBE0": 1.0, "r²SCAN": 0.9, "PBEsol": 0.79}, "η_in_HSE06": 0.42}, {"nucleus": "⁹¹Zr", "count": 1, "role": "the defect's own", "place_Å": "-0.77 -0.75 1.25", "from_the_nearest_atom_with_the_most_spin_Å": 4.69, "neighbours": "6 O at 2.02 to 2.16 Å", "spin_on_each_atom": {"HSE06": 0.0, "DD-PBE0": 0.0, "r²SCAN": 0.0, "PBEsol": 0.0}, "isotropic_a_MHz": {"HSE06": -0.05, "DD-PBE0": -0.1, "r²SCAN": -0.1, "PBEsol": -0.1}, "axial_b_MHz": {"HSE06": -0.07, "DD-PBE0": -0.07, "r²SCAN": -0.07, "PBEsol": -0.06}, "principal_values_in_HSE06_MHz": [-0.2, 0.03, 0.01], "axis_of_b_in_HSE06": "-0.10 -0.46 0.88", "quadrupole_coupling_eQVzz/h_MHz": {"HSE06": -29.3, "DD-PBE0": -29.3, "r²SCAN": -29.3, "PBEsol": -28.8}, "η_in_HSE06": 0.5}, {"nucleus": "¹⁷O", "count": 1, "role": "the one with the most spin in HSE06", "place_Å": "0.33 0.74 -3.07", "neighbours": "1 Be at 1.87 Å and 2 Ga at 2.11 Å", "spin_on_each_atom": {"HSE06": 0.914, "DD-PBE0": 0.921, "r²SCAN": 0.838, "PBEsol": 0.664}, "spin_in_its_sphere_in_HSE06": {"s": 0.013, "p": 0.722}, "isotropic_a_MHz": {"HSE06": -52.6, "DD-PBE0": -54.1, "r²SCAN": -102, "PBEsol": -26.9}, "core's_part_of_a_in_HSE06_MHz": 114, "axial_b_MHz": {"HSE06": -133, "DD-PBE0": -134, "r²SCAN": -124, "PBEsol": -96.0}, "principal_values_in_HSE06_MHz": [-319, 81.1, 80.0], "axis_of_b_in_HSE06": "1.00 0.01 0.03", "quadrupole_coupling_eQVzz/h_MHz": {"HSE06": -14.2, "DD-PBE0": -14.4, "r²SCAN": -12.7, "PBEsol": -8.63}, "η_in_HSE06": 0.08}, {"nucleus": "⁶⁹Ga", "count": 1, "place_Å": "0.59 -0.83 -4.45", "from_the_nearest_atom_with_the_most_spin_Å": 2.11, "neighbours": "6 O at 1.92 to 2.11 Å", "spin_on_each_atom": {"HSE06": -0.006, "DD-PBE0": -0.006, "r²SCAN": -0.007, "PBEsol": -0.006}, "spin_in_its_sphere_in_HSE06": {"s": -0.003, "p": -0.006, "d": -0.001}, "isotropic_a_MHz": {"HSE06": -46.0, "DD-PBE0": -45.4, "r²SCAN": -46.9, "PBEsol": -50.4}, "axial_b_MHz": {"HSE06": -0.81, "DD-PBE0": -0.81, "r²SCAN": -1.12, "PBEsol": -0.9}, "principal_values_in_HSE06_MHz": [-47.6, -45.3, -45.0], "axis_of_b_in_HSE06": "-0.20 0.70 0.69", "quadrupole_coupling_eQVzz/h_MHz": {"HSE06": 22.0, "DD-PBE0": 22.2, "r²SCAN": 20.1, "PBEsol": 17.5}, "η_in_HSE06": 0.22}, {"nucleus": "⁶⁹Ga", "count": 1, "place_Å": "0.59 2.31 -4.45", "from_the_nearest_atom_with_the_most_spin_Å": 2.11, "neighbours": "6 O at 1.91 to 2.11 Å", "spin_on_each_atom": {"HSE06": -0.006, "DD-PBE0": -0.006, "r²SCAN": -0.007, "PBEsol": -0.006}, "spin_in_its_sphere_in_HSE06": {"s": -0.003, "p": -0.006, "d": -0.001}, "isotropic_a_MHz": {"HSE06": -45.3, "DD-PBE0": -44.8, "r²SCAN": -46.3, "PBEsol": -49.6}, "axial_b_MHz": {"HSE06": -0.79, "DD-PBE0": -0.8, "r²SCAN": -1.11, "PBEsol": -0.91}, "principal_values_in_HSE06_MHz": [-46.9, -44.7, -44.4], "axis_of_b_in_HSE06": "0.21 0.70 -0.68", "quadrupole_coupling_eQVzz/h_MHz": {"HSE06": 23.1, "DD-PBE0": 23.4, "r²SCAN": 21.2, "PBEsol": 18.4}, "η_in_HSE06": 0.12}, {"nucleus": "¹⁷O", "count": 1, "place_Å": "1.62 2.10 -1.18", "from_the_nearest_atom_with_the_most_spin_Å": 2.66, "neighbours": "1 Be at 1.60 Å and 2 Ga at 1.83 to 1.94 Å", "spin_on_each_atom": {"HSE06": 0.023, "DD-PBE0": 0.021, "r²SCAN": 0.044, "PBEsol": 0.082}, "spin_in_its_sphere_in_HSE06": {"s": 0.001, "p": 0.021}, "isotropic_a_MHz": {"HSE06": -3.28, "DD-PBE0": -3.23, "r²SCAN": -5.95, "PBEsol": -4.39}, "core's_part_of_a_in_HSE06_MHz": 3.43, "axial_b_MHz": {"HSE06": -4.38, "DD-PBE0": -4.11, "r²SCAN": -7.65, "PBEsol": -12.9}, "principal_values_in_HSE06_MHz": [-12.0, 1.2, 1.01], "axis_of_b_in_HSE06": "0.14 0.43 0.89", "quadrupole_coupling_eQVzz/h_MHz": {"HSE06": 5.56, "DD-PBE0": 5.57, "r²SCAN": 5.04, "PBEsol": 4.39}, "η_in_HSE06": 0.43}, {"nucleus": "¹⁷O", "count": 1, "place_Å": "1.60 -0.63 -1.16", "from_the_nearest_atom_with_the_most_spin_Å": 2.67, "neighbours": "1 Be at 1.61 Å and 2 Ga at 1.83 to 1.95 Å", "spin_on_each_atom": {"HSE06": 0.02, "DD-PBE0": 0.019, "r²SCAN": 0.037, "PBEsol": 0.064}, "spin_in_its_sphere_in_HSE06": {"s": 0.001, "p": 0.018}, "isotropic_a_MHz": {"HSE06": -2.66, "DD-PBE0": -2.62, "r²SCAN": -4.65, "PBEsol": -3.1}, "core's_part_of_a_in_HSE06_MHz": 3.03, "axial_b_MHz": {"HSE06": -3.92, "DD-PBE0": -3.68, "r²SCAN": -6.45, "PBEsol": -10.1}, "principal_values_in_HSE06_MHz": [-10.5, 1.35, 1.16], "axis_of_b_in_HSE06": "0.13 -0.44 0.89", "quadrupole_coupling_eQVzz/h_MHz": {"HSE06": 5.52, "DD-PBE0": 5.53, "r²SCAN": 5.08, "PBEsol": 4.64}, "η_in_HSE06": 0.43}, {"nucleus": "⁶⁹Ga", "count": 1, "place_Å": "0.71 3.66 -1.47", "from_the_nearest_atom_with_the_most_spin_Å": 3.35, "neighbours": "4 O at 1.83 to 1.88 Å", "spin_on_each_atom": {"HSE06": 0.0, "DD-PBE0": 0.0, "r²SCAN": 0.0, "PBEsol": 0.0}, "isotropic_a_MHz": {"HSE06": -3.26, "DD-PBE0": -3.02, "r²SCAN": -7.29, "PBEsol": -11.4}, "axial_b_MHz": {"HSE06": 0.42, "DD-PBE0": 0.42, "r²SCAN": 0.38, "PBEsol": 0.28}, "principal_values_in_HSE06_MHz": [-3.77, -3.57, -2.43], "axis_of_b_in_HSE06": "0.16 0.83 0.53", "quadrupole_coupling_eQVzz/h_MHz": {"HSE06": 21.8, "DD-PBE0": 21.9, "r²SCAN": 21.2, "PBEsol": 21.0}, "η_in_HSE06": 0.21}], "agreement_between_methods": {"about": "Each is against HSE06. The overlap is 1 − Σ|s − s′|/Σ(|s| + |s′|) over all atoms, and is 1 where their spins are the same. The counts and the mean are over the shells above that have a principal value of 5 MHz or more in HSE06, and the mean is of the changes' sizes, in the principal value whose axis lies nearest to that of HSE06's largest. DD-PBE0 has nearly HSE06's share of exact exchange in this host, so their agreement is little test.", "DD-PBE0": {"overlap_of_the_atoms'_spins": 0.99, "shells_with_the_same_sign_of_a": "5 of 5", "same_strongest_shell": true, "mean_change_in_the_largest_principal_value_percent": 3}, "r²SCAN": {"overlap_of_the_atoms'_spins": 0.92, "shells_with_the_same_sign_of_a": "5 of 5", "same_strongest_shell": true, "mean_change_in_the_largest_principal_value_percent": 32}, "PBEsol": {"overlap_of_the_atoms'_spins": 0.76, "shells_with_the_same_sign_of_a": "5 of 5", "same_strongest_shell": true, "mean_change_in_the_largest_principal_value_percent": 65}}, "host_crystal": {"space_group": "C2/m", "primitive_cell_Å": ["0.0000 3.0398 0.0000", "-1.3888 0.0000 5.6410", "6.1283 -1.5199 0.0022"], "supercell_matrix": [[-2, -2, -1], [-4, 1, 0], [1, -1, -2]], "nearest_image_Å": 12.6}, "run_times": ["a rough start in PBEsol or PBEsol+U, an HSE06 relaxation, and the couplings in HSE06 and then in the three other methods, in VASP (170 atoms): 15,919 s on 32 vCPUs (AMD EPYC)."]}